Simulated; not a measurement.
{"material": "amorphous SiO₂/largely crystalline HfO₂ with an oxide layer of 50% Ba and 50% Bi", "family": "dipole layers between amorphous silica and largely crystalline hafnia", "design": {"dopant": "Ba", "codopant": "Bi", "share": 50}, "added_cations_1e14_per_cm2": {"Ba": 3.63, "Bi": 3.63}, "method": "Learned potentials made this structure. NEP89 quenched the two films, and PET-MAD relaxed them, and then, with every mass set to 25 u, melted the middle of the stack at 5000 K, held it at 3200 K for 4.5 ps, cooled it to 1400 K in 9 ps and then to 100 K, and relaxed it. r²SCAN at 500 eV (PAW, Γ point, dipole correction) then relaxed it for up to 12 steps, towards 0.12 eV/Å. Atoms tagged 0 stayed where the potentials put them, and those tagged 2 moved as one body. The undoped stacks' and crystalline oxides' values were calculated beforehand in the DFT code, with the same PAW files. A threshold shift is the vacuum step of a blank, which is the same stack with a layer of HfO₂, less this stack's.", "check_against_measurements": "This method missed its check: for six elements, differences between mean shifts were 0.32 V off, where 0.25 was allowed and predicting no change gives 0.44. That supports a large change's direction, and not its size. The other quantities are unchecked. No measured shift was compared for Ba. No measured shift was compared for Bi.", "limits": "There is no silicon channel, gate metal or fixed charge, and the layer was put at the interface by hand. The potentials have no explicit long-range electrostatics. PET-MAD's energies favour large dipoles more than r²SCAN's do, so it probably exaggerates differences between layers. The slab's free faces can set its gap. The melt's height is fixed by an assumed volume for each oxide, which the added thickness mostly repeats.", "note": "This is one small glass. Its step scatters from glass to glass by 0.6 to 1.2 V, depending on the layer, so only the mean of many is a prediction. A state's shares are as the DFT code divides it among the atoms, and another division would give other shares.", "zero_of_the_shifts": "The blank only adds HfO₂ to HfO₂, which should shift nothing, yet its vacuum step lies 0.26 ± 0.05 V from that of the stack with no layer, for an unknown cause. So the zero of these shifts is unsure by about that much, and those from the blank were mostly more negative than the measured ones.", "threshold_shift_of_all_cells_V": {"mean": -1.156, "standard_error": 0.077, "cells": 127, "mean_from_the_stack_with_no_layer": -0.893}, "r2SCAN": {"vacuum_step_hafnia_less_silica_eV": -0.348, "slab_gap_eV": 3.404, "highest_filled_state_shares": {"Si": 0.01, "O": 0.81, "Hf": 0.04, "Ba": 0.0, "Bi": 0.14}, "lowest_empty_state_shares": {"Si": 0.02, "O": 0.48, "Hf": 0.04, "Ba": 0.02, "Bi": 0.44}, "threshold_shift_V": -1.192, "largest_force_left_eV_per_angstrom": 0.105, "dopants": {"Ba": {"effective_coordination_number": 5.97, "oxygen_bond_angstrom": 2.792, "share_of_its_oxygens_on_Si": 0.2, "share_of_its_oxygens_on_Hf": 0.84}, "Bi": {"effective_coordination_number": 4.23, "oxygen_bond_angstrom": 2.225, "share_of_its_oxygens_on_Si": 0.39, "share_of_its_oxygens_on_Hf": 0.72}}, "Si_O_Si_bridges": 44, "oxygens_on_one_Si": 8, "O_O_bonds": 0}, "structure_from_the_learned_potentials": {"cell_angstrom": [10.5, 10.5, 30.0], "elements": "Si O Si O O O O Si Si Si O Si Si O O O O O Si O O O Si Si O O Si O O Si Si O Si O O O O O Si O O Si O O O O O Si Si O O O O Si Si O O O O O O Si Si O O O O Si O Si O O O Hf Hf O Hf Hf O Hf Hf O O O O O O O O O Hf Hf Hf O O O O O O O Hf Hf Hf Hf O O O O Hf O O O Hf O O Hf O O O O O Hf O O O O O Hf O O O O Hf O Hf Hf Hf Hf O O O O O Hf O O O O O Ba O O O Ba Bi Bi Ba Bi Ba O O Bi", "tags": "111110010000110110011101010101100001001110000101001011000001110010111011222111211211211111222111121211121212111112122212112122121112111112111221111111111111111111", "positions_angstrom": [[6.428, 6.768, 9.738], [7.87, 9.165, 11.999], [1.844, 4.411, 10.583], [3.489, 1.137, 12.326], [7.177, 0.276, 9.868], [4.228, 0.771, 6.072], [3.615, 0.023, 8.427], [9.998, 5.991, 10.1], [8.544, 1.323, 6.188], [1.654, 8.799, 6.692], [7.317, 7.693, 6.169], [6.32, 3.353, 6.224], [7.718, 4.315, 10.928], [6.904, 3.096, 10.243], [10.498, 6.438, 8.613], [6.807, 5.709, 10.964], [8.962, 4.751, 9.984], [3.289, 8.769, 6.523], [4.272, 9.977, 7.042], [6.805, 8.273, 9.991], [0.6, 1.181, 12.454], [8.941, 7.238, 13.516], [1.027, 1.058, 5.903], [5.623, 2.992, 9.238], [3.034, 5.487, 8.089], [5.433, 9.853, 11.714], [7.544, 6.204, 6.812], [9.412, 7.265, 10.878], [8.376, 9.32, 8.052], [5.049, 9.304, 13.231], [7.936, 2.36, 13.219], [3.107, 3.1, 7.198], [0.102, 6.146, 7.033], [7.594, 2.522, 5.639], [7.888, 10.376, 5.772], [8.55, 1.18, 12.276], [9.104, 5.886, 6.505], [1.35, 9.315, 8.234], [3.085, 1.795, 10.936], [9.729, 0.256, 10.093], [0.643, 5.346, 11.121], [2.081, 4.222, 7.733], [1.308, 1.248, 7.509], [0.946, 4.78, 6.726], [2.177, 1.953, 5.125], [2.207, 3.118, 11.442], [8.712, 1.345, 7.832], [6.769, 9.582, 10.899], [7.343, 9.203, 6.772], [6.665, 4.953, 6.232], [4.38, 2.222, 9.99], [1.139, 9.95, 5.645], [3.5, 8.844, 13.151], [4.019, 5.612, 9.326], [8.544, 0.18, 8.956], [5.803, 9.532, 7.164], [6.145, 2.661, 7.702], [0.892, 7.412, 6.384], [7.179, 6.339, 8.391], [6.348, 2.409, 13.249], [1.417, 3.809, 9.141], [9.884, 0.401, 11.745], [2.012, 0.276, 8.62], [4.918, 3.121, 5.387], [3.146, 5.362, 10.654], [10.025, 1.533, 5.543], [2.006, 0.902, 10.094], [9.108, 8.156, 12.217], [5.145, 4.512, 9.092], [3.613, 2.255, 5.898], [4.828, 6.963, 9.504], [5.246, 0.04, 14.268], [2.06, 9.714, 23.026], [9.066, 8.042, 24.156], [0.327, 5.606, 22.548], [0.491, 6.328, 20.563], [9.064, 2.713, 21.929], [4.518, 2.015, 13.928], [9.076, 4.616, 23.053], [3.534, 4.135, 15.956], [5.561, 7.881, 20.432], [7.317, 6.797, 24.284], [10.422, 1.605, 17.777], [7.276, 1.193, 21.756], [5.564, 1.65, 23.73], [4.953, 2.645, 15.826], [8.659, 7.436, 18.552], [3.806, 9.16, 20.293], [2.111, 1.844, 19.947], [7.534, 1.622, 17.76], [3.807, 0.315, 23.563], [7.308, 0.314, 23.575], [5.564, 8.051, 24.15], [7.223, 9.046, 20.771], [3.808, 3.709, 21.427], [8.674, 2.244, 14.698], [5.255, 8.608, 16.527], [3.819, 9.237, 24.866], [8.159, 9.74, 16.458], [9.067, 1.646, 23.746], [0.191, 0.553, 19.698], [1.794, 1.071, 16.902], [3.77, 0.628, 19.703], [3.827, 5.609, 22.546], [3.807, 6.456, 20.67], [2.066, 1.65, 23.728], [7.224, 6.368, 20.651], [2.055, 7.143, 22.349], [7.386, 0.656, 19.688], [3.805, 1.186, 21.771], [9.064, 1.946, 20.055], [5.489, 1.79, 19.938], [2.079, 2.677, 21.973], [5.577, 4.623, 23.043], [3.456, 3.711, 13.919], [0.306, 0.312, 23.573], [5.557, 7.142, 22.344], [3.816, 6.795, 24.287], [2.732, 1.127, 14.972], [0.312, 9.232, 24.875], [2.559, 7.982, 15.727], [7.109, 8.252, 17.424], [7.306, 9.235, 24.875], [1.819, 5.302, 15.411], [2.076, 4.62, 23.045], [0.317, 6.791, 24.293], [7.283, 3.708, 21.407], [7.332, 5.607, 22.546], [0.354, 3.689, 21.459], [6.138, 9.889, 18.64], [2.324, 7.259, 18.42], [5.566, 9.715, 23.014], [3.955, 7.15, 17.113], [9.018, 9.982, 19.248], [8.992, 1.052, 16.446], [8.98, 8.074, 20.396], [5.55, 2.684, 21.946], [2.063, 8.046, 24.155], [7.492, 6.77, 16.141], [1.565, 10.2, 18.436], [0.352, 1.138, 21.743], [9.07, 7.139, 22.348], [9.06, 9.71, 23.029], [2.062, 7.78, 20.352], [8.304, 3.811, 12.392], [2.058, 3.048, 16.823], [5.635, 7.135, 18.563], [4.481, 6.043, 15.333], [0.334, 0.172, 15.697], [6.495, 4.599, 18.768], [0.409, 9.006, 20.53], [10.242, 9.348, 12.287], [4.034, 5.103, 17.678], [1.727, 4.501, 18.975], [5.595, 0.429, 16.635], [7.0, 6.36, 14.193], [0.22, 8.156, 16.869], [1.786, 10.195, 13.739], [0.808, 3.422, 13.874], [3.755, 0.807, 17.696], [5.919, 7.994, 13.585], [2.867, 6.677, 14.098]]}, "structure_after_r2SCAN": {"cell_angstrom": [10.5, 10.5, 30.0], "elements": "Si O Si O O O O Si Si Si O Si Si O O O O O Si O O O Si Si O O Si O O Si Si O Si O O O O O Si O O Si O O O O O Si Si O O O O Si Si O O O O O O Si Si O O O O Si O Si O O O Hf Hf O Hf Hf O Hf Hf O O O O O O O O O Hf Hf Hf O O O O O O O Hf Hf Hf Hf O O O O Hf O O O Hf O O Hf O O O O O Hf O O O O O Hf O O O O Hf O Hf Hf Hf Hf O O O O O Hf O O O O O Ba O O O Ba Bi Bi Ba Bi Ba O O Bi", "tags": "111110010000110110011101010101100001001110000101001011000001110010111011222111211211211111222111121211121212111112122212112122121112111112111221111111111111111111", "positions_angstrom": [[6.412, 6.797, 9.721], [7.873, 9.256, 11.903], [1.822, 4.434, 10.57], [3.428, 1.195, 12.33], [7.142, 0.32, 9.79], [4.228, 0.771, 6.072], [3.615, 0.023, 8.427], [9.983, 6.036, 10.104], [8.544, 1.323, 6.188], [1.654, 8.799, 6.692], [7.317, 7.693, 6.169], [6.32, 3.353, 6.224], [7.707, 4.365, 10.901], [6.906, 3.13, 10.232], [10.498, 6.438, 8.613], [6.786, 5.749, 10.955], [8.942, 4.807, 9.954], [3.289, 8.769, 6.523], [4.272, 9.977, 7.042], [6.77, 8.305, 9.956], [0.515, 1.268, 12.434], [8.806, 7.283, 13.487], [1.027, 1.058, 5.903], [5.62, 2.998, 9.24], [3.034, 5.487, 8.089], [5.399, 9.964, 11.612], [7.544, 6.204, 6.812], [9.423, 7.322, 10.88], [8.376, 9.32, 8.052], [5.03, 9.473, 13.153], [7.885, 2.455, 13.165], [3.107, 3.1, 7.198], [0.102, 6.146, 7.033], [7.594, 2.522, 5.639], [7.888, 10.376, 5.772], [8.461, 1.231, 12.26], [9.104, 5.886, 6.505], [1.35, 9.315, 8.234], [3.054, 1.822, 10.92], [9.697, 0.256, 10.115], [0.628, 5.378, 11.11], [2.081, 4.222, 7.733], [1.308, 1.248, 7.509], [0.946, 4.78, 6.726], [2.177, 1.953, 5.125], [2.168, 3.133, 11.408], [8.712, 1.345, 7.832], [6.736, 9.638, 10.833], [7.343, 9.203, 6.772], [6.665, 4.953, 6.232], [4.365, 2.236, 9.986], [1.139, 9.95, 5.645], [3.501, 8.958, 13.067], [4.015, 5.615, 9.325], [8.544, 0.18, 8.956], [5.803, 9.532, 7.164], [6.145, 2.661, 7.702], [0.892, 7.412, 6.384], [7.179, 6.339, 8.391], [6.301, 2.598, 13.183], [1.4, 3.823, 9.131], [9.812, 0.436, 11.774], [2.012, 0.276, 8.62], [4.918, 3.121, 5.387], [3.136, 5.368, 10.647], [10.025, 1.533, 5.543], [1.994, 0.905, 10.087], [9.059, 8.213, 12.215], [5.139, 4.518, 9.083], [3.613, 2.255, 5.898], [4.812, 6.973, 9.483], [5.208, 0.247, 14.128], [1.912, 10.082, 22.878], [8.918, 8.411, 24.008], [0.179, 5.974, 22.4], [0.376, 6.684, 20.396], [8.905, 3.08, 21.791], [4.47, 2.219, 13.888], [8.927, 4.984, 22.905], [3.425, 4.396, 15.81], [5.429, 8.221, 20.281], [7.168, 7.166, 24.136], [10.36, 1.836, 17.684], [7.139, 1.569, 21.622], [5.416, 2.018, 23.582], [4.897, 2.987, 15.715], [8.52, 7.756, 18.409], [3.695, 9.495, 20.201], [1.943, 2.285, 19.832], [7.461, 1.822, 17.6], [3.659, 0.683, 23.415], [7.16, 0.682, 23.427], [5.415, 8.419, 24.002], [7.089, 9.426, 20.644], [3.664, 4.077, 21.281], [8.62, 2.367, 14.64], [5.115, 8.879, 16.352], [3.67, 9.605, 24.718], [8.125, 9.885, 16.288], [8.918, 2.014, 23.598], [0.059, 0.905, 19.616], [1.754, 1.338, 16.849], [3.523, 0.956, 19.604], [3.679, 5.977, 22.398], [3.654, 6.804, 20.512], [1.917, 2.018, 23.58], [7.087, 6.75, 20.498], [1.907, 7.512, 22.201], [7.249, 0.961, 19.572], [3.638, 1.556, 21.626], [8.905, 2.281, 19.916], [5.355, 2.065, 19.794], [1.927, 3.068, 21.851], [5.429, 4.991, 22.895], [3.321, 3.866, 13.792], [0.158, 0.68, 23.425], [5.409, 7.511, 22.196], [3.668, 7.164, 24.139], [2.738, 1.295, 14.959], [0.164, 9.6, 24.727], [2.388, 8.225, 15.514], [6.976, 8.475, 17.249], [7.158, 9.604, 24.727], [1.683, 5.535, 15.27], [1.928, 4.988, 22.897], [0.169, 7.16, 24.145], [7.131, 4.081, 21.245], [7.183, 5.975, 22.398], [0.193, 4.064, 21.325], [6.105, 10.11, 18.449], [2.208, 7.619, 18.246], [5.417, 10.084, 22.866], [3.819, 7.444, 16.947], [8.92, 10.313, 19.112], [8.941, 1.2, 16.368], [8.837, 8.433, 20.256], [5.407, 3.032, 21.787], [1.914, 8.414, 24.007], [7.244, 6.85, 16.1], [1.657, 10.595, 18.533], [0.201, 1.515, 21.609], [8.921, 7.508, 22.2], [8.912, 10.078, 22.881], [1.935, 8.143, 20.204], [8.329, 3.879, 12.349], [1.966, 3.306, 16.686], [5.472, 7.434, 18.415], [4.339, 6.306, 15.117], [0.321, 0.343, 15.682], [6.421, 4.96, 18.594], [0.272, 9.356, 20.418], [10.199, 9.397, 12.359], [3.912, 5.421, 17.498], [1.668, 4.849, 18.871], [5.52, 0.69, 16.571], [6.794, 6.462, 14.13], [0.084, 8.33, 16.703], [1.823, 10.342, 13.716], [0.686, 3.568, 13.815], [3.724, 1.173, 17.608], [5.975, 8.221, 13.519], [2.688, 6.879, 13.902]]}, "run_times": ["melt and quench of 2 cells with the learned potential PET-MAD, 64 runs (162 atoms): 2,281 to 5,493 s each on 4 vCPUs (AMD EPYC, Intel Xeon).", "r²SCAN relaxation, 128 runs (162 atoms): 98 to 1,058 s each on 16 vCPUs (AMD EPYC, Intel Xeon).", "HSE06 single point, 4 runs (162 atoms): 398 to 1,083 s each on 16 vCPUs (AMD EPYC, Intel Xeon)."]}